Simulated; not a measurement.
{"formula": "CsBaCoF6", "space_group": "Imma", "property": "band gap", "method": {"name": "HSE06, without phonons or spin–orbit coupling", "program": "dft", "known_error": "In our tests on 44 magnetic insulators of 3d metals, HSE06 missed the measured gap, mostly an edge of absorption, by 0.7 eV on average, and was usually too wide."}, "notes": ["Excitations within a partly filled d shell can absorb light far below this gap.", "Coordinates of k are in the reciprocal axes of the conventional cell.", "The remaining notes are on the crystal's structure and ground state.", "r²SCAN+U can choose the wrong magnetic order, or give one to a crystal that really has none."], "structure": {"cell": {"a": 7.628, "b": 8.501, "c": 10.402}, "sites": [["Cs", "4e", 0, 0.25, 0.5925], ["Ba", "4a", 0, 0, 0], ["Co", "4c", 0.25, 0.25, 0.25], ["F", "4e", 0, 0.25, 0.1865], ["F", "4e", 0, 0.25, 0.8716], ["F", "16j", 0.21, 0.0903, 0.3727]], "relaxed_in": "r²SCAN+U (U = 2.3 eV on Co)", "starting_structure": "a calculated one from the Alexandria database"}, "values": {"band_gap_eV": 4.03, "gap_type": "direct", "valence_top_at": "zone-boundary point k = (0.5, 0, 0.5)", "conduction_bottom_at": "zone-boundary point k = (0.5, 0, 0.5)", "least_direct_gap_eV": 4.03, "sizes_of_the_largest_moments_within_atomic_spheres_μB": {"Co": 3.19, "F": 0.12}}, "ground_state": {"method": "r²SCAN+U", "program": "dft", "energy_above_hull_meV_per_atom": 31, "band_gap_eV": 2.39, "magnetic_order": "antiferromagnetic"}, "run_times": {"this_property": ["HSE06 single point with band energies (18 atoms, 3×3×3 k-mesh, bands at 5 k-points, spin-polarised): 73 s on 16 vCPUs (Intel Xeon)."]}}